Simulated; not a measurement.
{"formula": "Sc2Hf2Zr", "space_group": "Cmcm", "property": "orbital make-up of the electronic states", "method": {"name": "r²SCAN, with Löwdin's projections of the states", "program": "our DFT code", "known_error": "In our tests on 61 crystals, our DFT code and VASP agreed within 0.05 eV on a centre and 1 point on a share nine times in ten, but another choice of orbitals often changes a share by 10 to 60% of itself, and typically moves a centre by 0.1 eV, or by 0.3 for an early metal's d and 0.7 for a metal's p."}, "notes": ["Our DFT code projects the states on free atoms' orbitals, made orthogonal by Löwdin's method, and our own script averages over energy, so counts and shares are approximate.", "A shell's centre is the mean energy of the middle 80% of its filled states, over all its element's atoms, and its marks are the means around their 10% and 90% points. Its count includes its share of the bonds, so a formally empty shell has one too.", "Energies are from the Fermi level, and states are counted down to −17 eV. A shell may have gaps between its marks, so its centre is a mean and needn't be a level. Weight in a distant band can pull a mark far out, and the centre too.", "Densities of states are of both spins, and are converged to about 5%, except beside narrow peaks and in dips. Those at the Fermi level are averaged over about 0.1 eV, so beside a steep edge they take in its tail.", "The rest of the states lies in shells that aren't named, such as most elements' outer s, or in no orbital, as between the atoms. Most metals' empty p shells aren't projected on, so their neighbours' counts and shares take in part of that weight.", "The d shell of Sc is wide enough to take in part of the neighbours' states, so its weight in the filled states and at the Fermi level can be too high.", "These states are calculated without spin–orbit coupling, which would split Hf 5d."], "caution": "The crystal's structure or ground state is in some doubt; see the notes after the results.", "structure": {"cell": {"a": 4.484, "b": 23.298, "c": 4.505}, "sites": [["Sc", "4c", 0, 0.0539, 0.25], ["Sc", "4c", 0, 0.446, 0.25], ["Hf", "4c", 0, 0.25, 0.25], ["Hf", "4c", 0, 0.6551, 0.25], ["Zr", "4c", 0, 0.8457, 0.25]], "relaxed_in": "r²SCAN", "starting_structure": "a calculated one from the Alexandria database"}, "values": {"filled_shells": {"Sc 3d": {"electrons_per_atom": 1.8, "centre_eV": -0.94, "lower_mark_eV": -2.3, "upper_mark_eV": -0.2}, "Hf 5d": {"electrons_per_atom": 3.0, "centre_eV": -1.45, "lower_mark_eV": -3.0, "upper_mark_eV": -0.3}, "Zr 4d": {"electrons_per_atom": 3.2, "centre_eV": -1.32, "lower_mark_eV": -2.9, "upper_mark_eV": -0.3}}, "states_at_the_fermi_level_per_eV_per_atom": 1.36, "mean_states_per_eV_per_atom_in_ranges_from_the_fermi_level": {"−1.5 to 0 eV": 1.18, "−0.3 to 0 eV": 1.33, "0 to 0.3 eV": 1.33, "0 to 1.5 eV": 1.34}, "shares_at_the_fermi_level_percent": {"Sc 3d": 35, "Hf 5d": 31, "Zr 4d": 18, "the rest": 16}, "states_at_the_fermi_level_per_eV_per_atom_of_its_element": {"Sc 3d": 1.18, "Hf 5d": 1.05, "Zr 4d": 1.24}}, "ground_state": {"method": "r²SCAN", "program": "our DFT code", "energy_above_hull_meV_per_atom": 85, "magnetic_order": "antiferromagnetic", "kind_of_order_is_decided_in_this_method": false}, "notes_on_the_results": {"notes": ["Within 1.5 eV of the Fermi level the density of states, per eV and atom and averaged over about 0.1 eV, is highest (1.52) at +0.75 eV. Within 1.5 eV of the Fermi level it is lowest (0.92) at −1.25 eV.", "The remaining notes are on the crystal's structure and ground state.", "The magnetic order is undecided, since the lowest states are too close to rank with confidence. Only some starts reach its moments, and DFT often gives such a metal moments that the real one lacks, so this one's may not be real."]}, "run_times": {"this_property": ["Our DFT code, r²SCAN single point with density of states, 2 runs (20 atoms, 96 k-points, 720-point k-mesh for the density of states, spin-polarised): 4.0 to 4.1 min each on 16 vCPUs (AMD EPYC)."]}}